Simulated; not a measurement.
{"formula": "C20H20Cu5N6O14", "space_group": "P-1", "property": "refractive index and optical absorption", "method": {"name": "r²SCAN+rVV10 by independent particles, moved to HSE06's gap, without excitons, local fields, phonons or spin–orbit coupling", "program": "dft", "known_error": "We have no test on magnets, and in our tests on 54 other crystals with direct gaps over 1.2 eV, it missed the refractive index measured below the gap by 3% on average."}, "notes": ["The onsets share the error of HSE06's gap. In our tests on nine magnetic oxides of copper, HSE06's gap was always wider than the measured one, by 1.4 eV on average.", "Coordinates of k are in the reciprocal axes of the conventional cell.", "The remaining notes are on the crystal's structure and ground state.", "r²SCAN binds monovalent Cu in oxides too weakly against divalent Cu and the metal, by about 0.1 eV for each Cu atom in our test against measurement. So it makes Cu₂O unstable against CuO and Cu, though the real one is stable.", "Without a U, the gap in r²SCAN+rVV10 of a compound with moments on an open d shell can be several times too narrow.", "r²SCAN+rVV10 can choose the wrong magnetic order, or give one to a crystal that really has none."], "caution": "Some of these results are doubtful; see the notes after them.", "values": {"refractive_index_at_long_wavelengths": 1.75, "electronic_permittivity": 3.06, "refractive_index_at_589_nm": 1.78, "refractive_index_at_589_nm_by_polarisation": {"at 58° from b": 1.56, "at 29° from c": 1.88, "at 32° from a": 1.89}, "birefringence_at_long_wavelengths": 0.296, "birefringence_at_589_nm": 0.326, "abbe_number": 29, "onset_of_direct_absorption_at_1_per_μm_eV": 3.92, "onset_above_band_gap_eV": 0.08, "onset_of_direct_absorption_at_10_per_μm_eV": 3.97, "direct_absorption_at_589_nm_per_μm": 0, "efficiency_of_an_ideal_solar_cell_0.5_μm_thick_by_direct_absorption_percent": 0.1}, "structure": {"cell": {"a": 8.267, "b": 8.166, "c": 10.127, "alpha": 114.1, "beta": 94.03, "gamma": 94.68}, "sites": [["Cu", "1a", 0, 0, 0], ["Cu", "2i", 0.2121, 0.2581, 0.8753], ["Cu", "2i", 0.3837, 0.6535, 0.0124], ["C", "2i", 0.0093, 0.7132, 0.6637], ["C", "2i", 0.0336, 0.416, 0.284], ["C", "2i", 0.0978, 0.2607, 0.436], ["C", "2i", 0.095, 0.5398, 0.8027], ["C", "2i", 0.1888, 0.5166, 0.3282], ["C", "2i", 0.2481, 0.3664, 0.4854], ["C", "2i", 0.258, 0.6369, 0.2616], ["C", "2i", 0.2932, 0.493, 0.4314], ["C", "2i", 0.3372, 0.07, 0.1735], ["C", "2i", 0.4863, 0.1598, 0.1733], ["O", "2i", 0.0125, 0.1338, 0.8836], ["O", "2i", 0.0923, 0.3749, 0.7768], ["O", "2i", 0.1996, 0.6686, 0.8875], ["O", "2i", 0.2301, 0.5784, 0.1229], ["O", "2i", 0.3319, 0.0115, 0.6307], ["O", "2i", 0.3497, 0.7783, 0.341], ["O", "2i", 0.4268, 0.3656, 0.8708], ["N", "2i", 0.2336, 0.0811, 0.0698], ["N", "2i", 0.3146, 0.1709, 0.0081], ["N", "2i", 0.4671, 0.2207, 0.069], ["H", "2i", 0.0629, 0.1609, 0.477], ["H", "2i", 0.0724, 0.7883, 0.1051], ["H", "2i", 0.1291, 0.791, 0.6984], ["H", "2i", 0.321, 0.9222, 0.5296], ["H", "2i", 0.2992, 0.0037, 0.2409], ["H", "2i", 0.3307, 0.3477, 0.5649], ["H", "2i", 0.4111, 0.5744, 0.4677], ["H", "2i", 0.3987, 0.8202, 0.7622], ["H", "2i", 0.4447, 0.0651, 0.6478], ["H", "2i", 0.4492, 0.3354, 0.7718]], "relaxed_in": "r²SCAN+rVV10", "starting_structure": "a measured one from the Crystallography Open Database"}, "ground_state": {"method": "r²SCAN+rVV10", "program": "dft", "energy_above_hull_meV_per_atom": 230, "magnetic_order": "ferrimagnetic", "kind_of_order_is_decided_in_this_method": false}, "notes_on_the_results": {"notes": ["Every transition is moved up by 2.36 eV, which makes the least direct gap 3.87 eV, as in HSE06. The band gap in HSE06 is 3.85 eV, and without a phonon or the flip of a spin nothing is absorbed between the two.", "The transition across r²SCAN+rVV10's least direct gap, at the zone-boundary point k = (0.5, 0, 0), is forbidden or nearly so: its Kane energy 2|p|²/m is under 0.01 eV. The first transition at that point whose mean Kane energy is 1 eV or more lies 2.46 eV higher. But absorption is strong just above that gap, so the transition across the least direct gap doesn't describe the edge.", "Some polarisation reaches 1 per μm at 3.91 eV, and at 5.15 eV all of them do, a spread of 1.24 eV. The first polarisation lies at 15° from a and the last at 55° from c, 79° apart. In between, the strongest absorption falls back to 0.08 per μm, at 4.63 eV.", "Up to 11 eV, the mean ε₂, smoothed by 0.1 eV, has peaks of 0.82 at 4.3 eV and 3.8 at 7.3 eV.", "The shift exceeds the gap that it corrects, so the strength of the absorption near the edge is uncertain. Where that absorption is strong, the index is uncertain too, even at long wavelengths. In a magnet one shift for all transitions is crude, and those within an ion's own shell, which colour many such crystals, are missing. Local fields would lower the index and the absorption most for light polarised perpendicular to its layers. In our tests on four layered semiconductors, that index less the one within the layers was 0.2 to 0.6 too high, so a large birefringence may be half the real one, and a small one many times too small or of the wrong sign.", "The remaining notes are on the crystal's structure and ground state.", "The magnetic order is undecided, since the lowest states are too close to rank with confidence."]}, "run_times": {"this_property": ["HSE06 single point with band energies (65 atoms, 12 k-points, bands at 7 k-points, spin-polarised): 72 s on 32 vCPUs (AMD EPYC).", "r²SCAN+rVV10 single point with independent-particle optics (65 atoms, 80 k-points, 308 bands, k·p interpolation between the k-points, spin-polarised): 4.2 min on 16 vCPUs (AMD EPYC).", "r²SCAN+rVV10 single point with independent-particle optics (65 atoms, 80 k-points, 1 k-point for the optics, 84 empty bands, spin-polarised): 5.0 min on 16 vCPUs (AMD EPYC).", "Together these used 3.1 vCPU-hours."]}}